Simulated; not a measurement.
{"formula": "Ti3N", "space_group": "P6_322", "property": "relaxed structure and formation energy", "method": {"name": "r²SCAN", "program": "dft", "known_error": "On compounds other than oxides and halides in our tests, it missed measured formation enthalpies by 0.06 eV per atom and volumes by 1.6% on average. Its competing phases and elements may have used one too. Put on one zero, their energies agreed within 0.13 meV per atom in nine of ten, but about one magnetic run in fifty ended in another state."}, "notes": ["A learned potential took the relaxation's first steps, and DFT finished it. No distortion of lower symmetry was looked for, except any that an order of spins or orbitals brings, so the crystal may be unstable against one.", "The hull is built from a list of measured and predicted phases of these elements, in the same method. Most of those were relaxed by a learned potential and then loosely by DFT, which in a few left the potential's cell as it was.", "In our tests the cohesive energies of 22 transition metals missed by 0.4 eV per atom on average, and a compound carries its elements' errors in proportion.", "The states at the Fermi level are averaged over about 0.1 eV.", "The formation energy is relative to ω-Ti (lower in r²SCAN than its usual form) and N₂ molecules.", "Our list of phases has no other structure of this formula, so none was compared."], "values": {"formation_energy_eV_per_atom": -1.079, "energy_above_hull_meV_per_atom": 14, "cohesive_energy_eV_per_atom": 5.79, "band_gap_eV": 0.0, "states_at_fermi_level_per_eV_per_atom": 0.35, "unenhanced_sommerfeld_coefficient_mJ_per_K2_per_mol_of_atoms": 0.82, "density_g_per_cm3": 4.75, "volume_Å3_per_atom": 13.78, "magnetic_order": "none", "dimensions_of_bonding": 3, "is_polar": false, "nearest_neighbours_Å": {"Ti–N": 2.07}, "neighbours": {"Ti": "2 N at 2.07 Å (135° apart) and 12 Ti at 2.88 to 3.08 Å", "N": "6 Ti at 2.07 Å [NTi₆ octahedron]"}, "lowest_mixture_of_other_formulas": [{"formula": "Ti2N", "space_group": "P4_2/mnm", "share_of_atoms": 0.75, "formation_energy_eV_per_atom": -1.458, "structure_is_from": "the Materials Project"}, {"formula": "Ti", "share_of_atoms": 0.25}], "energy_above_that_mixture_meV_per_atom": 14}, "structure": {"cell": {"a": 5.135, "c": 4.826}, "sites": [["Ti", "6g", 0.3466, 0, 0], ["N", "2c", "1/3", "2/3", 0.25]], "relaxed_in": "r²SCAN", "before_relaxation": {"source": "a calculated one from the Alexandria database", "space_group": "P6_322", "cell": {"a": 5.149, "c": 4.85}, "sites": [["Ti", "6g", 0.3459, 0, 0], ["N", "2c", "1/3", "2/3", 0.25]]}}, "notes_on_the_results": {"notes": ["The relaxed crystal is itself among the listed phases, one from Alexandria.", "No lower state came from starting with parallel spins."]}, "run_times": {"relaxation_and_ground_state": ["The learned potential PET-MAD, first guess at the structure, which DFT may not use (8 atoms): 10 s on 4 vCPUs (Intel Xeon).", "r²SCAN single point, 5 runs (8 atoms): from 10 s (5×5×5 k-mesh, spin-polarised) to 19 s (10×10×10 k-mesh) on 4 vCPUs (AMD EPYC), summing to 71 s.", "r²SCAN relaxation (8 atoms, 392 k-points, 4 steps): 15 s on 4 vCPUs (AMD EPYC).", "r²SCAN single point with band energies (8 atoms, 8×8×8 k-mesh, bands at 188 k-points): 29 s on 4 vCPUs (AMD EPYC).", "Together these used 8.3 vCPU-minutes."]}}